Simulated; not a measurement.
{"formula": "SnS2", "space_group": "P-3m1", "property": "the elastic constants, and the bulk, shear and Young's moduli", "method": {"name": "small strains, starting from the crystal as relaxed in revPBE+D3", "program": "our DFT code", "run_in": "revPBE+D3", "as_run": ["Our DFT code strained the relaxed crystal, in revPBE+D3."], "by_quantity": ["bulk modulus: revPBE+D3, Hill's mean"], "in_general": "The cell is strained slightly along each independent direction, its atoms are relaxed, and the elastic constants are read from the stresses, in the ground state's own method and magnetic order. The moduli are Hill's means for a dense polycrystal at 0 K. They say how a perfect crystal gives at first, and nothing of when it yields or breaks. Our DFT code, VASP or ABINIT gives the forces and stresses, and our own scripts fit the constants to them. Outside our DFT code they also relax the atoms, and they correct VASP's stress for its cutoff."}, "notes": ["Our DFT code strained the relaxed crystal, in revPBE+D3."], "caution": "Some of these results are doubtful; see the notes after them.", "structure": {"cell": {"a": 3.655, "c": 5.62}, "sites": [["Sn", "1a", 0, 0, 0], ["S", "2d", "1/3", "2/3", 0.263]], "relaxed_in": "revPBE+D3", "starting_structure": "a measured one from the Crystallography Open Database"}, "values": {"bulk_modulus_in_GPa": 44, "shear_modulus_in_GPa": 28, "Young's_modulus_in_GPa": 70}, "notes_on_the_results": {"notes": ["Elastic constants in GPa (atoms relaxed under strains of about 1%, x along a and y in the plane of a and b): C₁₁ = 133, C₁₂ = 34.4, C₁₃ = 19.5, C₃₃ = 42.4, C₄₄ = 17.2, C₁₄ = −3.5.", "A polycrystal, by Hill's mean: bulk modulus 43.5 GPa, shear modulus 28.3 GPa, Young's modulus 69.8 GPa, Poisson's ratio 0.23. The crystal is so anisotropic that the mean is only a rough guide, since Reuss's and Voigt's bounds put the bulk modulus between 36.4 and 50.6 GPa."]}, "run_times": {"this_calculation": ["Our DFT code, revPBE+D3 relaxation in a fixed cell for the elastic constants, 5 runs (3 atoms, 320 k-points): from 1 s (1 step) to 7 s (5 steps) on 4 vCPUs (AMD EPYC), summing to 25 s."]}}